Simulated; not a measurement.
{"formula": "Ba3(BO3)2", "space_group": "C2/m", "property": "elastic stiffness", "method": {"name": "r²SCAN, from the stresses under strains of about 1% with the atoms relaxed, at 0 K", "program": "dft", "known_error": "In our tests of r²SCAN on semiconductors and insulators without moments, the bulk modulus was typically 6% from the measured one (167 crystals), and the shear modulus 4%, mostly too high (57)."}, "notes": ["The constants are the independent ones, in Voigt's notation, with x along a and y in the plane of a and b.", "The first three moduli are a polycrystal's, as Hill's means of Reuss's and Voigt's bounds, and they give the sound speeds and the Debye temperature. The hydrostatic bulk modulus is a single crystal's, in the limit of zero pressure. The minimum conductivity is Cahill's estimate of what vibrations alone would carry in the same solid fully disordered, at high temperature, and isn't the crystal's.", "An elastically stable crystal can still have unstable vibrations.", "The remaining notes are on the crystal's structure and ground state.", "The gap in r²SCAN is typically 20 to 30% too narrow, by our tests."], "caution": "Some of these results are doubtful; see the notes after them.", "values": {"bulk_modulus_GPa": 61.4, "shear_modulus_GPa": 27.4, "young_modulus_GPa": 71.6, "poisson_ratio": 0.31, "elastically_stable": true, "elastic_constants_GPa": {"C11": 157, "C12": 43.6, "C13": 40.8, "C22": 144, "C23": 52.7, "C33": 54.2, "C44": 22.4, "C55": 39.1, "C66": 25.2, "C15": 24.9, "C25": 0.2, "C35": -2.8, "C46": 6.7}, "density_g_per_cm3": 5.09, "hydrostatic_bulk_modulus_GPa": 52.8, "bulk_modulus_bounds_GPa": [52.8, 69.9], "shear_modulus_bounds_GPa": [22.9, 31.9], "universal_anisotropy_index": 2.3, "bulk_over_shear_modulus": 2.24, "young_moduli_along_x_y_z_GPa": [107, 92.9, 29.2], "linear_compressibilities_along_x_y_z_per_TPa": [1.97, 0.22, 16.8], "longitudinal_sound_speed_km_per_s": 4.39, "transverse_sound_speed_km_per_s": 2.32, "mean_sound_speed_km_per_s": 2.59, "debye_temperature_K": 308, "minimum_lattice_thermal_conductivity_W_per_m_K": 0.8}, "structure": {"cell": {"a": 9.878, "b": 5.462, "c": 7.24, "beta": 117.85}, "sites": [["Ba", "2a", 0, 0, 0], ["Ba", "4i", 0.1989, 0, 0.6708], ["B", "4i", 0.4614, 0, 0.2697], ["O", "4i", 0.3037, 0, 0.1667], ["O", "8j", 0.0433, 0.2816, 0.317]], "relaxed_in": "r²SCAN", "starting_structure": "a calculated one from the Alexandria database"}, "ground_state": {"method": "r²SCAN", "program": "dft", "energy_above_hull_meV_per_atom": 32, "magnetic_order": "none"}, "notes_on_the_results": {"notes": ["The crystal is so anisotropic that its polycrystal's shear modulus, and what follows from that, is only a rough guide.", "The remaining notes are on the crystal's structure and ground state.", "The crystal lies 32 meV per atom above another structure of this formula, one from our own calculations in space group C2/c."]}, "run_times": {"this_property": ["r²SCAN relaxation in a fixed cell for the elastic constants, 9 runs (11 atoms, 108 k-points): from 6 s (2 steps) to 17 s (6 steps) on 16 vCPUs, summing to 98 s."]}}